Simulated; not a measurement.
{"step": "cyclo[CH(SiI2)CHCHCHCH]* → (Cp)* + SiI2*", "abbreviations": {"Cp": "cyclopentadienyl, C5H5"}, "face": "CoSi(100)", "about": "Part of a network of reactions for the thermal atomic layer deposition of CoSi on itself. The slab was cut from the crystal at rev-vdW-DF2's lattice (a = 4.419 Å), and is 7.5 Å thick, with its lowest 50% of atoms held and Co and Si outermost. In rev-vdW-DF2 it had the lowest surface energy, by only 1 to 3%, of 29 endings of 6 low-index faces that aren't polar, each in its smallest cell, at chemical potentials midway between those of the film's equilibria with its two neighbouring solids. In rev-vdW-DF2's tests of this slab with Cl, CO and an adatom, a finer k-mesh than the energies' moved an energy of adsorption by up to 0.008 eV (0.5%), a wider cell (where the site was the same) by 0.005 eV (0.3%), and more held layers by 0.01 eV (0.7%), where the percentages are of those energies' mean size. The clean slab has no moment in rev-vdW-DF2, but r²SCAN+rVV10 has a magnetic state that is 20 meV an atom lower, which isn't used.", "method": "Plane-wave PAW DFT in our DFT code. rev-vdW-DF2 made the structures and vibrations, from starts that learned potentials proposed, and r²SCAN+rVV10, optB88-vdW and RPBE are single points on those structures. optB88-vdW is close kin to rev-vdW-DF2, so their agreement shows little, and RPBE has no dispersion, so it binds large fragments too weakly. A star marks what is adsorbed. Each fragment is alone in its cell on a clean face, where a film that grows is crowded and rough. Energies are electronic, with no zero-point energy unless they say so. The slab is Co48Si48, with its lowest 48 atoms held, in a cell of 1.17 nm² by 25 Å, with a dipole correction. Its k-mesh is 2×2 shifted for structures and 3×3 for energies, which are extrapolated from a Gaussian smearing of 0.2 eV. Each energy had a search for lower electronic states. rev-vdW-DF2's also tested for a magnet, and the other methods have spin only where it found one. Wavenumbers are with the slab held still, so by the reduced mass the stretch of a bond to one of its atoms is too low, by up to about half where that atom is much the lighter. Reactants and products are each at their lowest found, and apart, from runs that aren't among those timed here. Atoms count as bonded within 1.22 times the sum of their covalent radii plus 0.1 Å, and hollows of different stacking aren't told apart.", "search": "The learned potential PET-MAD began 18 scans and 40 guesses with the bonds half made, and refined the lowest, which it also tried at 24 other places. Another learned potential climbed from 32 copies of the lowest tops. A second search began from a low pose of cyclo[CH(SiI2)CHCHCHCH]* that DFT had relaxed. DFT tried 1 of the lowest paths, and a lower one may exist. Moves between sites and conformers are taken to be faster than the step. One calculator jumped between all these structures, which is the likely cause of any warning on its trajectory's energy.", "known_errors": ["Against 15 barriers of small molecules on Ru, Rh, Ir and NiAl, derived from measurements (three are those of functionals that match molecular beams, one of them RPBE), the mean absolute error was 0.41 eV (46% of the mean size) in rev-vdW-DF2, 0.50 (55%) in r²SCAN+rVV10, 0.35 (39%) in optB88-vdW and 0.16 (18%) in RPBE. On average rev-vdW-DF2 put the 7 from the gas 0.56 eV (77%) too low, the 5 splittings on the surface 0.29 eV (31%) too low and the 3 recombinations 0.28 eV (22%) too high. In rev-vdW-DF2, 29 differences between them of over 0.2 eV (0.87 on average) were 58% off, and 86% had the right sign. So rev-vdW-DF2 missed our pass mark (0.2 eV and 25%, with differences under 50% off and 85% right in sign). RPBE met it. Trends between faces are barely tested. No measured case had a halogen, a precursor or a large ligand, or was on Mo or a silicide.", "A random 162 steps were searched again on PET-MAD alone, about three times as hard and from another seed. In rev-vdW-DF2 its top was over 0.1 eV lower (about 14% of a typical barrier) in 24, and that much higher in 11. Only 10 of the lower ones were converged saddles that lead to the products, and those were at most 0.5 eV lower.", "As a test of the program alone, VASP made r²SCAN+rVV10 single points on the same structures for 1099 steps of smaller fragments without spin. Its barriers differed from our DFT code's by a mean 0.004 eV (0.6% of their mean size), and by at most 0.03."], "outcome": "The top is a saddle that was converged on DFT's forces, with a negative curvature along its mode. DFT relaxations from its two sides gave the structures before and after it. Those could stop at 0.05 eV/Å, so either may be a shelf and no true minimum.", "top_above_the_reactants_eV": {"rev-vdW-DF2": 1.01, "r²SCAN+rVV10": 1.23, "optB88-vdW": 0.79, "RPBE": 0.72, "range": "0.51 eV, 54% of their mean size (0.44 eV without RPBE)"}, "reaction_energy_eV": {"rev-vdW-DF2": 0.1, "r²SCAN+rVV10": 0.16, "optB88-vdW": 0.0, "RPBE": -0.16, "range": "0.32 eV, 305% of their mean size (0.16 eV without RPBE)", "signs": "differ, but only by RPBE's"}, "rates": {"about": "By transition-state theory, at kT/h over the highest in free energy of the top and the two sides, with no tunnelling, diffusion or count of equivalent paths. Where two fragments meet, a constant is per site, and is to be multiplied by both coverages. The adsorbate's atoms vibrate harmonically on a rigid slab, with imaginary modes and those under 50 cm⁻¹ raised to that, which understates the entropy of what is loosely bound.", "°C": [200, 300, 400], "forward": {"rev-vdW-DF2_zero_point_change_to_the_top_eV": -0.04, "rev-vdW-DF2_prefactor_over_the_top_at_300_°C_per_s": "2.3e+13", "log10_rate_constant_per_s": {"rev-vdW-DF2": [2.9, 4.8, 6.1], "r²SCAN+rVV10": [0.6, 2.9, 4.5], "optB88-vdW": [5.2, 6.7, 7.8], "RPBE": [6.0, 7.3, 8.3], "range": [5.4, 4.4, 3.8], "range_without_RPBE": [4.6, 3.8, 3.3]}}, "backward": {"rev-vdW-DF2_zero_point_change_to_the_top_eV": -0.01, "rev-vdW-DF2_prefactor_over_the_top_at_300_°C_per_s": "1.7e+12", "log10_rate_constant_per_s": {"rev-vdW-DF2": [2.7, 4.3, 5.5], "r²SCAN+rVV10": [1.0, 3.0, 4.3], "optB88-vdW": [4.0, 5.4, 6.4], "RPBE": [2.9, 4.6, 5.7], "range": [3.0, 2.4, 2.1], "range_without_RPBE": [3.0, 2.4, 2.1]}}}, "in_rev-vdW-DF2": {"apart": {"cyclo[CH(SiI2)CHCHCHCH]*": "I to 1 Co and 1 Si; Si to 2 Co and 3 Si; I to 1 Co; C to 1 Si; C to 1 Co (×3)", "(Cp)*": "C to 1 Si; C to 1 Co (×2)", "SiI2*": "I to 1 Co; Si to 2 Co and 2 Si; I to 1 Co and 1 Si"}, "along_the_path": {"before": {"eV_against_the_top_on_the_structures_mesh": -0.51, "parting_Si2–C4_Å": 1.94, "bonded": "Si to 1 Co and 1 Si; I to 1 Co; C to 1 Si; C to 1 Co (×3)"}, "top": {"eV_against_the_top_on_the_structures_mesh": 0.0, "parting_Si2–C4_Å": 2.69, "bonded": "Si to 1 Co; I to 1 Co; C to 1 Si; C to 1 Co (×2)"}, "after": {"eV_against_the_top_on_the_structures_mesh": -0.92, "parting_Si2–C4_Å": 3.91, "bonded": "I to 1 Co; Si to 2 Co and 2 Si; I to 1 Co and 1 Si; C to 1 Si; C to 1 Co (×2)"}}, "at_the_top": {"bonds_to_the_slab_Å": {"Si2–Co(s)": [2.12], "I3–Co(s)": [2.61], "C6–Si(s)": [2.02], "C8–Co(s)": [2.06], "C10–Co(s)": [2.15]}, "own_bonds_Å": {"I1–Si2": 2.53, "Si2–I3": 2.75, "C4–C6": 1.48, "C6–C8": 1.52, "C8–C10": 1.43, "C4–C12": 1.38, "C10–C12": 1.45}, "bader_charge_e": -0.53, "bader_charges_e": {"I1": -0.44, "Si2": 0.84, "I3": -0.28, "C4": -0.12, "C6": -0.48, "C8": -0.14, "C10": -0.11, "C12": -0.02}, "work_function_eV": {"clean": 4.79, "with_it": 4.62}, "d_band_centre_of_the_bonded_atoms_when_clean_eV": -1.05, "largest_move_of_a_slab_atom_Å": 0.23, "wavenumbers_cm-1": "82i 26 34 48 69 94 98 103 134 179 203 240 329 340 399 556 614 679 738 772 800 850 873 912 927 951 1020 1046 1060 1219 1226 1325 1332 1453 3023 3043 3049 3090 3113", "structure_Å": "I1 0.00 0.00 3.84; Si2 1.55 -0.56 1.92; I3 3.52 1.28 2.50; C4 2.76 -2.76 2.88; H5 2.22 -2.12 3.57; C6 2.16 -3.89 2.14; H7 1.22 -4.32 2.51; C8 3.33 -4.84 1.91; H9 3.22 -5.91 2.11; C10 4.52 -4.10 2.19; H11 5.50 -4.54 2.37; C12 4.14 -2.83 2.79; H13 4.84 -2.10 3.18; Co(s) 1.06 -1.17 -0.05; Co(s) 4.16 1.76 0.02; Si(s) 1.96 -3.34 0.21; Co(s) 4.24 -4.47 0.10"}}, "doubts": ["Some of these results are doubtful; see the notes after them."], "notes_on_the_results": {"doubts": ["cyclo[CH(SiI2)CHCHCHCH]* is 0.48 eV higher in rev-vdW-DF2 in the lowest pose found with no bond past the usual limit."]}, "run_times": ["a search for a fragment's poses with the learned potential PET-MAD (109 atoms): 692 s on 16 vCPUs (AMD EPYC).", "a search for a step's saddles with the learned potential PET-MAD, 2 runs (109 atoms): 2,923 to 2,929 s each on 16 vCPUs (AMD EPYC).", "rev-vdW-DF2 search for a saddle and its ends in our DFT code, with the learned potential PET-MAD choosing the steps, 2 runs (109 atoms): 633 to 717 s each on 16 vCPUs (AMD EPYC, Intel Xeon).", "rev-vdW-DF2 relaxation of a slab in our DFT code (96 atoms): 26 s on 16 vCPUs (AMD EPYC).", "rev-vdW-DF2 single point on a slab in our DFT code, with a search for lower electronic states, 3 runs (96 to 109 atoms): 18 to 438 s each on 16 vCPUs (AMD EPYC).", "r²SCAN+rVV10 single point on a slab in our DFT code, with a search for lower electronic states, 2 runs (96 to 109 atoms): 173 to 293 s each on 16 vCPUs (AMD EPYC).", "optB88-vdW single point on a slab in our DFT code, with a search for lower electronic states, 2 runs (96 to 109 atoms): 42 to 53 s each on 16 vCPUs (AMD EPYC).", "RPBE single point on a slab in our DFT code, with a search for lower electronic states, 2 runs (96 to 109 atoms): 36 to 46 s each on 16 vCPUs (AMD EPYC).", "searches for saddles and their ends with a learned potential, and not DFT (109 atoms): 28 s on one shared H100.", "rev-vdW-DF2 force constants of an adsorbate by finite differences in our DFT code, 3 runs (109 atoms): 376 to 514 s each on 16 vCPUs (AMD EPYC)."]}